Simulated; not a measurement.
{"formula": "SrSn3S4", "space_group": "Pm", "property": "point defect", "of": {"defect": "Li on Sr's site"}, "method": {"name": "HSE06 supercell at one k-point, with the atoms held where r²SCAN+rVV10 left them after a search in PBEsol, and corrected for its size", "program": "VASP 6.6.1, with our DFT code for the band gap and the permittivities, and pydefect 0.10.1 for the correction"}, "notes": ["Charges from +1 to −1 were calculated, in a supercell of 48 atoms whose images lie 9.6 Å apart. There, at one mean-value k-point, away from Γ, VASP relaxed ten defect structures with PBEsol, and then, with r²SCAN+rVV10, the best at each charge that the defect held. A relaxation stops, often at its first step in the second functional, once it is predicted to gain under 4 meV more in the first or 8 meV in the second, and that gain is counted. One that runs out of steps may have up to 50 meV left. The size correction (after Kumagai and Oba) uses a static permittivity of 20 to 37 by axis.", "Only the nearest neighbours are listed, so longer bonds may be left out.", "A shallow level's depth isn't the hybrid's own, since the model takes its mass and permittivity from the study in r²SCAN."], "caution": "Some of these results are doubtful; see the notes after them.", "structure": {"cell": {"a": 4.332, "b": 4.044, "c": 11.374, "beta": 92.04}, "sites": [["Sr", "1a", 0, 0, 0], ["Sn", "1a", 0.2075, 0, 0.5103], ["Sn", "1b", 0.5227, 0.5, 0.7302], ["Sn", "1b", 0.7185, 0.5, 0.2417], ["S", "1a", 0.3308, 0, 0.2518], ["S", "1a", 0.9171, 0, 0.7372], ["S", "1b", 0.4901, 0.5, 0.956], ["S", "1b", 0.8238, 0.5, 0.4628]], "relaxed_in": "r²SCAN+rVV10", "starting_structure": "a calculated one from the Open Quantum Materials Database"}, "values": {"host_band_gap_eV": 1.08, "stable_charges": [0, -1], "transition_levels": [{"charges": "0/-1", "above_valence_band_eV": 0.0, "below_conduction_band_eV": 1.08, "kind": "shallow acceptor"}]}, "ground_state": {"method": "r²SCAN+rVV10", "program": "our DFT code", "energy_above_hull_meV_per_atom": 32, "magnetic_order": "none"}, "notes_on_the_results": {"notes": ["VASP then ran HSE06 on two of the defect's structures and on the perfect cell, with the atoms held. Those are the states that were stable in r²SCAN or might become so, and the hybrid hasn't tested any other charge. The valence-band top is the perfect cell's highest level, moved by r²SCAN's step from its k-point to the true top, and the gap of 1.1 eV is HSE06's by our DFT code. These values leave out spin–orbit coupling, which narrows the ground state's gap by 0.05 eV.", "As the Fermi level rises through the gap, the defect's charge goes from 0 to −1. (0/−1) is shallow: no deeper state of its hole was found, and a hydrogen-like model with a calculated band mass of 0.32 free-electron masses binds it by under 0.01 eV. No positive state was found to be stable in the gap.", "Counting from the valence-band top, the study from r²SCAN+rVV10's energies, in the same gap, has (0/−1) shallow, under 0.01 eV from the valence-band top by a hydrogen-like model.", "At a charge of −1, it has 3 S at 2.54 Å, where Sr had 6 S at 2.99 to 3.16 Å (of which 3 S are now 3.39 to 3.50 Å away), and lies 0.8 Å off the site.", "In HSE06 some of the charge is in a band at a charge of 0, so that state is left out.", "These further numbers aren't settled. A state at a charge of 0 isn't counted, since some of the charge is in a band. If it is counted, then by HSE06's own states, at 0 and −1, (0/−1) lies 0.18 eV inside the valence band. The energy of so spread a hole depends on the cell. At its one k-point, the perfect crystal's highest filled level lies 0.43 eV below the valence-band top, and the hole gains up to 0.11 eV by exchange with itself.", "The remaining notes are on the crystal's structure and ground state.", "At its size, the gap in r²SCAN+rVV10 is typically 20 to 40% too narrow, by our tests, and can be under half the real one."], "on_the_method": {"known_error": "Only two deep acceptors' levels were checked, which were 0.06 and 0.13 eV deeper than measured."}}, "run_times": {"this_property": ["Our DFT code, r²SCAN single point (8 atoms, 50 k-points): 10 s on 4 vCPUs (Intel Xeon Platinum 8259CL).", "Our DFT code, r²SCAN single point (8 atoms, 196 k-points): 3 s on one H100 GPU.", "Our DFT code, r²SCAN single point with band energies, 4 runs (8 atoms, 50 k-points): from 8 s (bands at 19 k-points) to 20 s (bands at 27 k-points) on 4 vCPUs, summing to 49 s.", "Our DFT code, r²SCAN single point with band energies (8 atoms, 50 k-points, bands at 41 k-points): 3 s on one H100 GPU.", "Our DFT code, HSE06 single point with band energies (8 atoms, 105 k-points, bands at 7 k-points): 3.3 min on 16 vCPUs (AMD EPYC).", "Our DFT code, r²SCAN single point with band energies (8 atoms, 96 k-points, bands at 4 k-points): 11 s on 4 vCPUs (AMD EPYC).", "Our DFT code, r²SCAN DFPT Γ-point phonons, permittivity and Born charges with their ground state (8 atoms, 120 k-points, 360-point k-mesh for the density and further k-points of its own for the field's response): 2.1 min on 16 vCPUs (AMD EPYC).", "pydefect, finite-size charge corrections, 11 runs: 2 to 3 s each on 4 vCPUs, summing to 24 s.", "Its runs, timed or not, include those on the perfect crystal, and the semilocal search for the defect's structures."]}}